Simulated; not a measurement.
{"reaction": "[Ge(OH)₅]⁻ + C₃H₄O₄ ⇌ [Ge(C₃H₂O₄)(OH)₃(H₂O)]⁻ + H₂O", "what": "Exchange of hydroxide, oxide or water for C₃H₄O₄, to give Ge(IV) with 1 × malonate, at a net charge of −1", "ligand": {"name": "malonate", "as_a_neutral_molecule": "C₃H₄O₄", "SMILES_without_its_movable_protons,_and_with_its_donors_numbered": "[O-:1]C(=[O:2])CC([O-:3])=[O:4]"}, "about": "An equilibrium in water at 25 °C and infinite dilution, of the sort that decides what wet etches, cleans and polishes dissolve and keep in solution. A complex here has one central atom, and is given in its lowest form found, with whatever number of bound waters that has. Ions and ligands are crossed to fill series, so many of these species would really precipitate, polymerise or react further, or form too slowly to be seen, and none of that is considered.", "series": ["Exchange of hydroxide, oxide or water for C₃H₄O₄, to give M(IV) with 1 × malonate, at a net charge of −1", "Exchange of hydroxide, oxide or water for L, with a charge of 0, to give Ge(IV) with 1 × L, at a net charge of −1", "Exchange of hydroxide, oxide or water for C₃H₄O₄, to give Ge(IV) with n × malonate, at a net charge of −1", "Exchange of hydroxide, oxide or water for C₃H₄O₄, to give Ge(IV) with 1 × malonate, at a net charge of q"], "method": {"solvent": "There are two models of the water, both inside a continuum. The fuller one gives each solute 12 explicit outer waters, beyond any that are bound to its centre. The other has no outer waters. The continuum has no hydrogen bonds, and hydrates small or highly charged ions too weakly, so without outer waters a reaction that neutralises charge is often too favourable by many powers of ten.", "structures": "The learned potential OrbMol-v2, with a cheap continuum and corrections from DFT, searched the number of bound waters, the donors, the protons' places, the shape and the conformation. The lowest forms were then relaxed in B3LYP-D4 by PySCF, in C-PCM water with SMD's radii, with def2-SVP on H to F, def2-TZVP on heavier atoms (less the main groups' f functions), and diffuse functions on N, chalcogens and halogens. They were ranked by their free energy in ωB97M-V, the main method, less 8 kJ/mol for each bound water, which is our estimate of its gain from outer waters. The lowest was given outer waters, as were any close second and any likely form with one or two more bound waters, which may last only among outer ones. The lowest of those was then taken, by that method and the potential's vibrations, or by DFT's own where those were in doubt. It's used in every method. The model with no outer waters uses the form from which that cluster was begun, which needn't be its own lowest. Except under its clusters, a species is described below as it is with no outer waters.", "outer_waters": "The learned potential searched about 250 arrangements of the outer waters on that form, and B3LYP-D4 relaxed the whole of the likeliest cluster in which the solute keeps its protons and ligands. Its vibrations are from one-sided differences of DFT's forces, less the potential's estimate of their anharmonic error. A solute X has the chemical potential of X(H₂O)₁₂, less that of (H₂O)₁₂ at a twelfth of the liquid's concentration. One minimum so stands for the liquid's many arrangements. Bound waters may come off as it relaxes, which leaves more than 12 outer ones, and those further ones are subtracted at water's own chemical potential. The solute's conformation isn't searched again among the waters, so it may keep an inner hydrogen bond that they would really open. A free ligand, or an ion with only water's ligands, usually has the mean of two or three independent searches. Any CCSD(T) value with outer waters is ωB97M-V's, plus what CCSD(T) changes in the reaction without them, in which each proton is for this counted as H₃O⁺ less H₂O. There is none if a species has another form among the waters.", "free_energies": "All methods share the terms for nuclear motion: a rigid rotor with B3LYP-D4's unscaled harmonic vibrations, from differences of its forces, with Grimme's free-rotor entropy for modes under about 100 cm⁻¹. Small imaginary wavenumbers, which waters' nearly free turns often give, count as real. The terms include the spin's multiplicity and the symmetry number, which for a complex and its clusters is that of its donors on the nearest ideal polyhedron, halved if it's chiral and its ligand isn't. A linear complex has the whole molecule's, if that is larger. Other forms, conformers and orbital degeneracy aren't counted. Solutes are at 1 mol/L, and water is the pure liquid.", "open_forms": "Where one of the free ligand's lowest forms was closed by a hydrogen bond from an acidic OH, its open conformers were searched too, and the lowest was also given outer waters, unless it lay far higher.", "energies": "Final energies are single points by PySCF, in the def2-TZVPD basis with density fitting, in SMD's continuum of water at 25 °C, with SMD18's radii for Br and I and at least 2 Å for each metal. Elements past Kr have def2's scalar-relativistic core potentials, and there is no other relativity, no spin–orbit coupling and no counterpoise correction. The second continuum is C-PCM, with 1.2 times the van der Waals radii (1.32 Å for H, and at least 2.4 Å for metals) and no surface tensions. The values in a vacuum are on the same structures. There most ions with two or more negative charges don't bind their last electrons, which only the basis holds in. CCSD(T) is a composite estimate of its basis limit in a vacuum, with ωB97M-V's solvation energy added: Hartree–Fock in quadruple zeta, MP2's correlation extrapolated from triple and quadruple zeta (both by PySCF), and Psi4's DLPNO-CCSD(T) less its local MP2 in triple zeta, with its normal cut-offs, but for a tight one on pairs and looser ones on triples. The bases are jun-cc-pV(n+d)Z for H, B to F and Al to Cl, cc-pwCVnZ for the d block, and aug-cc-pwCVnZ less its highest diffuse shell for the heavier p block, with core potentials from Cu on. The d block's outer cores and the heavier p block's d shells are correlated, and other cores are frozen. On 14 small reactions of ours, the local approximation was 0.014 eV (0.6% of their mean size) from canonical CCSD(T) on average, and at most 0.04 eV (3%), and bound every complex a little too weakly.", "water": "With outer waters, a water molecule's chemical potential is the step from (H₂O)₁₂ to (H₂O)₁₃, by the means of about 16 searches of each. Without them, it's that of one molecule in the continuum, at 55.34 mol/L.", "properties": "Charges, spins and Wiberg's bond orders are of ωB97M-V's orbitals in SMD, in intrinsic atomic orbitals that are built on the free atoms' Hartree–Fock orbitals. The frontier levels are that calculation's too, where the lowest empty one is often a diffuse state, and the dipole is about the centre of mass.", "tests": "Of 464 species that were searched again with twice the starts, 13 came out over 14 kJ/mol lower with outer waters, which is 2.5 powers of ten in a constant, and 13 as much higher. The largest fall was 25 kJ/mol. Of 925 searches of outer waters on ions that had several, 1 ended over 25 kJ/mol above their middle one, or the lower of two. Such a stray is left out, but wouldn't be noticed in a complex with a ligand, which nearly always has only one. In 189 reactions with no outer waters, ωB97M-V/def2-QZVPPD was 2.9 kJ/mol from the main method on average (4.2% of their free energies' mean size). In 189 reactions with no outer waters, ωB97M-V by Psi4 was 0.9 kJ/mol from the main method on average (1.3% of their free energies' mean size).", "runs": "The runs below include those on rival forms, whose warnings needn't apply to the forms that are used."}, "results": [{"model": "with 12 outer waters", "equation": "[Ge(OH)₅]⁻ + C₃H₄O₄ ⇌ [Ge(C₃H₂O₄)(OH)₃(H₂O)]⁻ + H₂O", "known_error": "We found too few measured constants of this sort to check it. As a rough guide, this is the check of our binding constants. Against 553 binding constants that were measured, or follow from measured constants, ωB97M-V's values with 12 outer waters were 2.5 powers of ten off on average (50% of their mean size), with a mean error of +1.8.", "scatter": "Independent searches of one solute's outer waters scatter by about 6 kJ/mol, which here is a standard deviation of about 1.3 in the value.", "log₁₀ K of exchange": {"ωB97M-V": 6.6, "PBE0-D3(BJ)": 5.5, "r²SCAN-D4": 5.9, "CCSD(T)": 4.6}, "agreement": "The 4 methods agree in sign, and span 2.0, or 30% of ωB97M-V's value. They share the structures and the model of the water, whose errors aren't in that spread."}, {"model": "with no outer waters", "equation": "[Ge(OH)₅]⁻ + C₃H₄O₄ ⇌ [Ge(C₃H₂O₄)(OH)₃(H₂O)]⁻ + H₂O", "known_error": "We found too few measured constants of this sort to check it. As a rough guide, this is the check of our binding constants. Against 553 binding constants that were measured, or follow from measured constants, ωB97M-V's values with no outer waters were 9.3 powers of ten off on average (185% of their mean size), with a mean error of +9.3.", "log₁₀ K of exchange": {"ωB97M-V": 5.8, "PBE0-D3(BJ)": 5.5, "r²SCAN-D4": 6.2, "LC-ωPBE-D3(BJ)": 5.5, "CCSD(T)": 3.9}, "agreement": "The 5 methods agree in sign, and span 2.3, or 40% of ωB97M-V's value. They share the structures and the model of the water, whose errors aren't in that spread.", "in_another_continuum": {"ωB97M-V in C-PCM": 6.8}}], "free_energy's_parts_kJ_per_mol": {"ωB97M-V energy in a vacuum": -87.8, "ωB97M-V SMD solvation": 42.9, "B3LYP-D4 nuclear motion, with spin and symmetry": 11.5, "total with no outer waters": -33.3, "ωB97M-V change to the model with outer waters": -4.1, "total with 12 outer waters": -37.4}, "species": [{"species": "[Ge(OH)₅]⁻", "spin": "singlet", "coordination_number": 5, "shape": "trigonal bipyramidal", "bonds_to_the_centre": [{"donor": "OH", "B3LYP-D4_lengths_Å": [1.829, 1.829, 1.833, 1.875, 1.911], "ωB97M-V_bond_orders": [0.68, 0.67, 0.67, 0.6, 0.57]}], "ωB97M-V_charges_e": {"Ge": 1.7, "OH, on average": -0.54}, "most_positive_proton": {"on": "O", "ωB97M-V_charge_e": 0.395, "B3LYP-D4_bond_length_Å": 0.97}, "ωB97M-V_levels_eV": {"highest filled": -10.426, "lowest empty": 0.683}, "ωB97M-V_dipole_D": 5.75, "ωB97M-V_SMD_solvation_energy_kJ_per_mol": -310.9, "CCSD_T1_diagnostic": 0.0137, "B3LYP-D4_zero_point_energy_kJ_per_mol": 178.2, "B3LYP-D4_symmetric_stretch_of_the_bonds_to_the_centre_cm⁻¹": 607, "symmetry_number": 6, "searched": {"relaxations by the learned potential": 264, "constitutions ranked by DFT": 7, "forms that DFT began to relax": 7}, "other_forms": [{"form": "[GeO(OH)₃]⁻", "spin": "singlet", "shape": "tetrahedral", "donors": {"OH": 3, "O": 1}, "free_energy_above_it_with_no_outer_waters_kJ_per_mol": {"ωB97M-V": 12.7, "PBE0-D3(BJ)": 8.2, "r²SCAN-D4": 15.8, "LC-ωPBE-D3(BJ)": 8.3}}], "its_clusters_with_outer_waters": [{"hydrogen_bonds_given_to_the_outer_waters": 5, "hydrogen_bonds_taken_from_them": 7, "ωB97M-V_charge_on_them_e": -0.33, "B3LYP-D4_bonds_to_the_centre_Å": {"OH": [1.814, 1.826, 1.83, 1.887, 1.918]}, "ωB97M-V_chemical_potential_less_that_with_no_outer_waters_kJ_per_mol": -2.9}, {"hydrogen_bonds_given_to_the_outer_waters": 3, "hydrogen_bonds_taken_from_them": 6, "ωB97M-V_charge_on_them_e": -0.33, "B3LYP-D4_bonds_to_the_centre_Å": {"OH": [1.812, 1.829, 1.837, 1.879, 1.902]}, "ωB97M-V_chemical_potential_less_that_with_no_outer_waters_kJ_per_mol": -7.5}, {"hydrogen_bonds_given_to_the_outer_waters": 5, "hydrogen_bonds_taken_from_them": 6, "ωB97M-V_charge_on_them_e": -0.28, "B3LYP-D4_bonds_to_the_centre_Å": {"OH": [1.824, 1.827, 1.827, 1.871, 1.932]}, "ωB97M-V_chemical_potential_less_that_with_no_outer_waters_kJ_per_mol": 8.0}]}, {"species": "C₃H₄O₄", "spin": "singlet", "the_ligands'_movable_protons_are_on": {"carboxyl O": 2}, "most_positive_proton": {"on": "O", "ωB97M-V_charge_e": 0.434, "B3LYP-D4_bond_length_Å": 0.977}, "ωB97M-V_most_negative_donor's_charge_e": -0.59, "ωB97M-V_levels_eV": {"highest filled": -10.992, "lowest empty": 0.852}, "ωB97M-V_dipole_D": 4.01, "ωB97M-V_SMD_solvation_energy_kJ_per_mol": -56.5, "CCSD_T1_diagnostic": 0.0157, "B3LYP-D4_zero_point_energy_kJ_per_mol": 200.4, "symmetry_number": 1, "searched": {"relaxations by the learned potential": 352, "constitutions ranked by DFT": 2, "forms that DFT began to relax": 8}, "other_forms": [{"form": "C₃H₄O₄", "spin": "singlet", "the_ligands'_movable_protons_are_on": {"carboxyl O": 2}, "conformation": "closed by a hydrogen bond from an acidic OH to another of its oxygens", "free_energy_above_it_with_no_outer_waters_kJ_per_mol": {"ωB97M-V": -3.6, "PBE0-D3(BJ)": -7.9, "r²SCAN-D4": -8.0, "LC-ωPBE-D3(BJ)": -5.3}}], "forms_compared_with_outer_waters": {"about": "Each is from its own search, and as DFT left it. Their free energies are by ωB97M-V and the learned potential's vibrations, and are unsure by about 10 kJ/mol. ", "forms": [{"form": "C₃H₄O₄", "spin": "singlet", "the_ligands'_movable_protons_are_on": {"carboxyl O": 2}, "free_energy_kJ_per_mol": 0}, {"form": "C₃H₄O₄", "spin": "singlet", "the_ligands'_movable_protons_are_on": {"carboxyl O": 2}, "conformation": "closed by a hydrogen bond from an acidic OH to another of its oxygens", "free_energy_kJ_per_mol": 7}]}, "its_clusters_with_outer_waters": [{"hydrogen_bonds_given_to_the_outer_waters": 2, "hydrogen_bonds_taken_from_them": 4, "ωB97M-V_charge_on_them_e": 0.11, "ωB97M-V_chemical_potential_less_that_with_no_outer_waters_kJ_per_mol": 4.6}, {"hydrogen_bonds_given_to_the_outer_waters": 2, "hydrogen_bonds_taken_from_them": 5, "ωB97M-V_charge_on_them_e": 0.05, "ωB97M-V_chemical_potential_less_that_with_no_outer_waters_kJ_per_mol": -3.6}, {"hydrogen_bonds_given_to_the_outer_waters": 2, "hydrogen_bonds_taken_from_them": 3, "ωB97M-V_charge_on_them_e": 0.13, "ωB97M-V_chemical_potential_less_that_with_no_outer_waters_kJ_per_mol": 4.9}]}, {"species": "[Ge(C₃H₂O₄)(OH)₃(H₂O)]⁻", "spin": "singlet", "coordination_number": 6, "shape": "distorted octahedral", "opposite_each_other": ["H₂O and OH", "OH and carboxyl O of C₃H₂O₄", "OH and carboxyl O of C₃H₂O₄"], "bonds_to_the_centre": [{"donor": "carboxyl O of C₃H₂O₄", "B3LYP-D4_lengths_Å": [1.937, 1.945], "ωB97M-V_bond_orders": [0.48, 0.47]}, {"donor": "OH", "B3LYP-D4_lengths_Å": [1.831, 1.834, 1.835], "ωB97M-V_bond_orders": [0.66, 0.66, 0.66]}, {"donor": "H₂O", "B3LYP-D4_lengths_Å": [2.273], "ωB97M-V_bond_orders": [0.24]}], "ωB97M-V_charges_e": {"Ge": 1.69, "C₃H₂O₄": -1.29, "OH, on average": -0.52, "H₂O": 0.16}, "most_positive_proton": {"on": "O", "ωB97M-V_charge_e": 0.43, "B3LYP-D4_bond_length_Å": 0.971}, "ωB97M-V_levels_eV": {"highest filled": -10.093, "lowest empty": 0.687}, "ωB97M-V_dipole_D": 7.1, "ωB97M-V_SMD_solvation_energy_kJ_per_mol": -293.7, "CCSD_T1_diagnostic": 0.0153, "B3LYP-D4_zero_point_energy_kJ_per_mol": 314.8, "symmetry_number": 1, "searched": {"relaxations by the learned potential": 440, "constitutions ranked by DFT": 35, "forms that DFT began to relax": 14}, "other_forms": [{"form": "[Ge(C₃H₂O₄)(OH)₃]⁻", "spin": "singlet", "shape": "trigonal bipyramidal", "donors": {"carboxyl O of C₃H₂O₄": 2, "OH": 3}, "free_energy_above_it_with_no_outer_waters_kJ_per_mol": {"ωB97M-V": -14.3, "PBE0-D3(BJ)": -19.9, "r²SCAN-D4": -13.2, "LC-ωPBE-D3(BJ)": -20.4}}], "B3LYP-D4_harmonic_wavenumbers_cm⁻¹": "56 64 75 97 136 143 151 173 178 193 216 241 262 272 275 283 288 302 357 444 448 496 559 587 599 604 614 645 736 818 896 908 925 960 969 987 1173 1300 1321 1379 1400 1566 1652 1684 3056 3167 3744 3800 3802 3803 3822", "B3LYP-D4_atoms_Å": "Ge 0.000 0.000 0.000; O -1.229 -1.433 0.466; C -1.587 -2.449 -0.263; O -2.346 -3.317 0.171; C -1.017 -2.562 -1.666; C -0.940 -1.270 -2.459; O -0.528 -0.195 -1.853; O -1.234 -1.258 -3.655; H -1.579 -3.311 -2.233; H 0.020 -2.923 -1.554; O 1.400 -1.179 -0.052; O -0.025 0.505 1.764; O 0.837 1.537 -0.551; O -1.957 1.155 -0.077; H 2.189 -0.728 -0.388; H -0.465 -0.170 2.302; H 1.123 2.037 0.227; H -2.042 1.666 -0.899; H -1.974 1.812 0.638", "forms_compared_with_outer_waters": {"about": "Each is from its own search, and as DFT left it. Their free energies are by ωB97M-V and the learned potential's vibrations, and are unsure by about 10 kJ/mol. ", "forms": [{"form": "[Ge(C₃H₂O₄)(OH)₃(H₂O)]⁻", "spin": "singlet", "shape": "octahedral", "donors": {"carboxyl O of C₃H₂O₄": 2, "OH": 3, "H₂O": 1}, "free_energy_kJ_per_mol": 0}, {"form": "[Ge(C₃H₂O₄)(OH)₃]⁻", "spin": "singlet", "shape": "trigonal bipyramidal", "donors": {"carboxyl O of C₃H₂O₄": 2, "OH": 3}, "free_energy_kJ_per_mol": 4}]}, "its_clusters_with_outer_waters": [{"hydrogen_bonds_given_to_the_outer_waters": 5, "hydrogen_bonds_taken_from_them": 7, "ωB97M-V_charge_on_them_e": -0.21, "B3LYP-D4_bonds_to_the_centre_Å": {"carboxyl O of C₃H₂O₄": [1.942, 1.947], "OH": [1.851, 1.851, 1.851], "H₂O": [2.067]}, "ωB97M-V_chemical_potential_less_that_with_no_outer_waters_kJ_per_mol": -12.0}], "the_first_cluster's_B3LYP-D4_atoms_Å": "Ge 0.000 0.000 0.000; O -1.143 -1.568 0.168; C -1.261 -2.564 -0.644; O -1.906 -3.574 -0.329; C -0.569 -2.498 -1.991; C -0.476 -1.135 -2.651; O -0.268 -0.087 -1.921; O -0.564 -1.048 -3.883; H -1.034 -3.210 -2.681; H 0.470 -2.832 -1.822; O 1.491 -1.094 -0.086; O -0.112 0.176 1.840; O 0.905 1.593 -0.265; O -1.803 1.005 -0.096; H 2.286 -0.581 0.156; H -0.193 -0.700 2.290; H 0.784 2.223 0.482; H -1.926 1.606 -0.893; H -1.959 1.553 0.710; O -1.721 2.206 2.364; H -2.395 2.133 3.056; H -1.166 1.381 2.414; O -2.135 2.561 -2.207; H -2.610 3.377 -1.989; H -1.204 2.840 -2.397; O 1.511 -3.364 1.314; H 2.427 -3.532 1.579; H 1.543 -2.530 0.766; O 3.481 0.939 0.674; H 3.181 0.943 1.610; H 2.714 1.337 0.207; O 2.082 1.072 3.116; H 1.289 0.758 2.606; H 2.071 0.480 3.898; O 0.793 3.407 1.918; H 1.331 2.838 2.501; H -0.128 3.208 2.186; O -0.115 -2.237 3.192; H 0.513 -2.704 2.585; H -0.979 -2.684 3.035; O 0.534 2.942 -2.528; H 0.970 3.804 -2.464; H 0.738 2.455 -1.678; O 1.556 -0.960 5.029; H 0.888 -1.429 4.478; H 1.073 -0.679 5.820; O -2.432 -3.587 2.420; H -2.303 -3.567 1.440; H -3.251 -3.091 2.570; O 0.489 1.360 -4.824; H 0.072 0.529 -4.498; H 0.539 1.938 -4.029; O 3.050 0.742 -5.589; H 3.177 1.176 -6.445; H 2.124 0.975 -5.324"}], "run_times": ["a search by a learned potential (OrbMol-v2, with a cheap continuum), with single points by B3LYP-D4 in C-PCM water in PySCF, 3 runs (3 to 11 atoms): 18 to 197 s each on 8 vCPUs (AMD EPYC, Intel Xeon).", "relaxation of the likeliest forms by B3LYP-D4 in C-PCM water, in PySCF, 4 runs (3 to 11 atoms): 17 to 216 s each on 4 vCPUs (AMD EPYC).", "a search by a learned potential (OrbMol-v2, with a cheap continuum), with single points and forces by B3LYP-D4 in C-PCM water in PySCF, 2 runs (11 to 14 atoms): 85 to 156 s each on 8 vCPUs (AMD EPYC, Intel Xeon).", "relaxation of the likeliest forms by B3LYP-D4 in C-PCM water, in PySCF, 3 runs (14 to 19 atoms): 85 to 653 s each on 8 vCPUs (Intel Xeon).", "vibrations by B3LYP-D4 in C-PCM water, in PySCF, 5 runs (3 to 11 atoms): 5 to 209 s each on 4 vCPUs (AMD EPYC).", "def2-TZVPD single points in PySCF, in four functionals in SMD water, and in ωB97M-V also in C-PCM and a vacuum, 16 runs (3 to 19 atoms): 11 to 548 s each on 4 vCPUs (AMD EPYC, Intel Xeon).", "a search for forms with more bound waters by a learned potential (OrbMol-v2, with a cheap continuum), with single points by B3LYP-D4 in C-PCM water in PySCF (14 atoms): 29 s on 8 vCPUs (AMD EPYC).", "a search of outer waters by a learned potential (OrbMol-v2, with a cheap continuum), 11 runs (47 to 55 atoms): 656 to 1,184 s each on 32 vCPUs (AMD EPYC).", "relaxation with outer waters by B3LYP-D4 in C-PCM water, in PySCF, 11 runs (47 to 55 atoms): 398 to 1,086 s each on 16 vCPUs (AMD EPYC, Intel Xeon).", "vibrations with outer waters by B3LYP-D4 in C-PCM water, in PySCF, 12 runs (47 to 55 atoms): 1,013 to 2,318 s each on 32 vCPUs (AMD EPYC, Intel Xeon).", "def2-TZVPD single points in PySCF, in three functionals in SMD water, 9 runs (47 atoms): 655 to 1,094 s each on 16 vCPUs (AMD EPYC, Intel Xeon).", "a search by a learned potential (OrbMol-v2, with a cheap continuum), with single points and forces by B3LYP-D4 in C-PCM water in PySCF, 2 runs (22 atoms): 296 to 303 s each on 16 vCPUs (Intel Xeon).", "vibrations by B3LYP-D4 in C-PCM water, in PySCF, 2 runs (16 to 19 atoms): 279 to 492 s each on 16 vCPUs (Intel Xeon).", "def2-TZVPD single points in PySCF, in three functionals in SMD water, 2 runs (52 to 55 atoms): 752 to 1,184 s each on 32 vCPUs (AMD EPYC)."]}